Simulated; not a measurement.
{"formula": "NbFe2", "space_group": "P6_3/mmc", "property": "relaxed structure and ground state", "method": {"name": "LAK", "program": "VASP 6.6.1", "in_general": "The crystal is relaxed with density functional theory in VASP, a plane-wave PAW code, using LAK, a meta-GGA functional, with spin. DFT starts from a learned potential's guess (PET-MAD or PET-OMat) where that lies near the starting structure, and from the starting structure too where the guess goes far. A few collinear magnetic orders are tried wherever a moment survives, and the relaxation keeps the starting symmetry unless such an order lowers it. All this is at 0 K, for perfectly ordered crystals, without zero-point energy, spin–orbit coupling, a Hubbard U or long-range dispersion forces. VASP gives the energies, forces and stresses, and our own optimiser moves the atoms and the cell, with the stress corrected for the finite cutoff."}, "structure": {"cell": {"a": 4.994, "c": 8.187}, "sites": [["Nb", "4f", "1/3", "2/3", 0.0589], ["Fe", "2a", 0, 0, 0], ["Fe", "6h", 0.8318, 0.6636, 0.25]], "relaxed_in": "LAK", "starting_structure": "a calculated one from the Materials Project", "before_relaxation": {"space_group": "P6_3/mmc", "cell": {"a": 4.777, "c": 8.078}, "sites": [["Nb", "4f", "1/3", "2/3", 0.0669], ["Fe", "2a", 0, 0, 0], ["Fe", "6h", 0.8297, 0.6594, 0.25]]}}, "values": {"volume_Å3_per_atom": 14.74, "density_g_per_cm3": 7.69, "formation_energy_eV_per_atom": 0.023, "band_gap_eV": 0.0, "magnetic_order": "ferromagnetic", "net_spin_moment_μB_per_formula_unit": 4.97, "largest_atomic_spin_moment_μB": 2.94}, "notes_on_the_results": {"notes": ["Relaxed NbFe₂: space group P6_3/mmc, 12 atoms in the primitive cell, 14.74 Å³ per atom, 7.69 g/cm³", "Neighbours: Nb has 12 Fe (3 at 2.90, 3 at 2.92 and 6 at 2.95 Å) and 4 Nb (3 at 3.04 and 1 at 3.13 Å). Fe1 has 6 Fe at 2.51 Å and 6 Nb at 2.92 Å [icosahedron]. Fe2 has 6 Fe (2 at 2.47, 2 at 2.51 and 2 at 2.52 Å) and 6 Nb (2 at 2.90 and 4 at 2.95 Å) [icosahedron].", "Formation energy: 0.023 eV per atom, from bcc Nb (space group Im-3m) and ferromagnetic bcc Fe (space group Im-3m).", "Magnetism: ferromagnetic, with a net moment of 4.97 μB per formula unit (μ₀M = 1.311 T). The moments within atomic spheres, whose radii are about 0.4 of each atom's shortest bond and so grow with it, are Nb −0.18, Fe1 2.94, Fe2 2.89 μB.", "This is the lowest state found from ten collinear starts. On the structure relaxed from parallel spins, rougher runs with fewer k-points give the states these energies in meV per Fe, by the share of pairs that are opposed: parallel, 0; 2/3 of Fe2–Fe2 at 2.48 Å and none of Fe1–Fe2 at 2.51 Å, +50; none of Fe2–Fe2 at 2.48 Å and half of Fe1–Fe2 at 2.51 Å, +93. With each relaxed and with the full k-points, the best other state lies 46 meV per Fe higher. The list leaves out further states, from +115 up.", "Band gap (LAK): none, so it is a metal. The density of states at the Fermi level, averaged over about 0.1 eV, is 0.83 per eV per atom. Its spin polarisation is 79%, in favour of the majority spin."]}, "run_times": {"this_calculation": ["VASP, LAK single point, 6 runs (12 atoms, light settings): from 10 min (48 k-points, spin-polarised) to 31 min (196 k-points, spin-polarised) on 4 vCPUs (Intel Xeon), summing to 1.8 h.", "VASP, LAK single point, 8 runs (spin-polarised): from 14 min (12 atoms, 320 k-points) to 2.3 h (24 atoms, 144 k-points) on 16 vCPUs, summing to 7.7 h.", "The learned potential PET-OMat, finite-difference Hessian to precondition DFT's relaxation, 5 runs: from 8 s (12 atoms) to 13 s (24 atoms) on 4 vCPUs (AMD EPYC), summing to 49 s.", "VASP, LAK relaxation, 2 runs (12 atoms, spin-polarised, 6 steps): 68 min (196 k-points) and 2.3 h (320 k-points) on 16 vCPUs.", "VASP, LAK relaxation, 3 runs (24 atoms, spin-polarised): from 1.8 h (144 k-points, 4 steps) to 2.8 h (54 k-points, 6 steps) on 32 vCPUs, summing to 6.9 h.", "VASP, LAK single point with band energies (12 atoms, 320 k-points, bands at 88 k-points, spin-polarised): 24 min on 16 vCPUs (AMD EPYC).", "Together these used 413 vCPU-hours."]}}